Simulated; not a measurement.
{"formula": "BaZnOTe", "space_group": "Cmcm", "property": "relaxed structure and formation energy", "method": {"name": "r²SCAN+rVV10", "program": "dft"}, "notes": ["The values with spin–orbit coupling rest on a further run, with no atom moved. All the others leave it out.", "The hull is built from a list of measured and predicted phases of these elements, in the same method. Most of those were relaxed by a learned potential and then loosely by DFT, which in a few left the potential's cell as it was.", "The formation energy is relative to bcc Ba, hcp Zn, O₂ molecules and trigonal Te.", "The gap of an oxide of Zn, Cd, In or tetravalent Sn in r²SCAN+rVV10 is often half the real one.", "With spin–orbit coupling a gap in r²SCAN+rVV10 is usually too narrow, so it needn't be nearer the real one than the gap without."], "values": {"formation_energy_eV_per_atom": -1.817, "energy_above_hull_meV_per_atom": 72, "cohesive_energy_eV_per_atom": 4.13, "band_gap_eV": 1.89, "gap_is_direct": false, "least_direct_gap_eV": 2.0, "density_g_per_cm3": 6.21, "volume_Å3_per_atom": 23.14, "magnetic_order": "none", "formation_energy_with_spin_orbit_eV_per_atom": -1.814, "band_gap_with_spin_orbit_eV": 1.75, "least_direct_gap_with_spin_orbit_eV": 1.85, "dimensions_of_bonding": 3, "is_polar": false, "nearest_neighbours_Å": {"Zn–O": 1.99, "Zn–Te": 2.6, "Ba–O": 2.92}, "neighbours": {"Ba": "4 O at 2.92 Å, 2 Zn at 3.28 Å and 4 Te (2 at 3.45 and 2 at 3.66 Å) [1 more Te at 4.00 Å]", "Zn": "2 O at 1.99 Å (104° apart) and 2 Te at 2.60 Å [ZnO₂Te₂ tetrahedron, angles 104 to 111°]", "O": "2 Zn at 1.99 Å (180° apart) and 4 Ba at 2.92 Å", "Te": "2 Zn at 2.60 Å (109° apart) and 4 Ba (2 at 3.45 and 2 at 3.66 Å)"}, "shortest_distances_of_other_pairs_Å": {"Zn–Zn": 3.98}, "lowest_mixture_of_other_formulas": [{"formula": "BaTe", "space_group": "Fm-3m", "share_of_atoms": 0.5, "formation_energy_eV_per_atom": -2.114, "structure_is_from": "the Materials Project"}, {"formula": "ZnO", "space_group": "P6_3mc", "share_of_atoms": 0.5, "formation_energy_eV_per_atom": -1.665, "structure_is_from": "the Materials Project"}], "energy_above_that_mixture_meV_per_atom": 72}, "structure": {"cell": {"a": 4.241, "b": 13.956, "c": 6.256}, "sites": [["Ba", "4c", 0, 0.409, 0.25], ["Zn", "4c", 0, 0.0881, 0.25], ["O", "4a", 0, 0, 0], ["Te", "4c", 0, 0.6957, 0.25]], "relaxed_in": "r²SCAN+rVV10", "before_relaxation": {"source": "a calculated one from the Open Quantum Materials Database", "space_group": "Cmc2_1", "cell": {"a": 4.416, "b": 14.149, "c": 6.666}, "sites": [["Ba", "4a", 0, 0.1262, 0], ["Zn", "4a", 0, 0.4366, 0.0888], ["O", "4a", 0, 0.4571, 0.3901], ["Te", "4a", 0, 0.1676, 0.5039]]}}, "notes_on_the_results": {"notes": ["DFT reaches this structure both by itself and after a learned potential has taken the relaxation's first steps. No distortion of lower symmetry was looked for, except any that an order of spins or orbitals brings, so the crystal may be unstable against one.", "The crystal's relaxation began in space group Cmc2_1 with 8 atoms in the primitive cell, and ended within 0.03 Å of the higher symmetry of space group Cmcm.", "Through its 4 O and 4 Te, Ba shares faces with 2 Ba, edges with 6 Ba and 7 Zn, and corners with 6 Ba and 2 Zn. Through its 2 O and 2 Te, Zn shares edges with 7 Ba, and corners with 2 Ba and 4 Zn (Zn–O/Te–Zn 109 to 180°).", "Another structure of this formula, one from Alexandria in space group P6_3mc, lies 38 meV per atom below the crystal. That structure has a formation energy of −1.855 eV per atom and 25.5 Å³ per atom, and is listed with 8 atoms in its primitive cell. On its own mesh of k-points, that structure's gap is 2.5 eV in r²SCAN+rVV10.", "No moments survive from a start with parallel spins.", "The band gap is indirect, from Γ to the zone-boundary point k = (0, 1, 0). The least direct gap lies at Γ. Here k is in the reciprocal axes of the conventional cell."], "on_the_method": {"known_error": "On compounds with a large volume per atom in our tests, it missed measured formation enthalpies by 0.06 eV per atom and volumes by 1.7% on average. Its competing phases and elements may have used any of our builds. Put on one zero, their energies agreed within 0.13 meV per atom in nine of ten, but about one magnetic run in fifty ended in another state."}}, "run_times": {"relaxation_and_ground_state": ["The learned potential PET-MAD, first guess at the structure, which DFT may not use (8 atoms): 18 s on 4 vCPUs (AMD EPYC).", "r²SCAN+rVV10 single point, 3 runs (8 atoms, 48 k-points): from 12 s to 23 s (spin-polarised) on 4 vCPUs (Intel Xeon), summing to 58 s.", "r²SCAN+rVV10 relaxation, 4 runs (8 atoms): from 17 s (48 k-points, 2 steps) to 33 s (48 k-points, 9 steps) on 4 vCPUs (Intel Xeon), summing to 1.8 min.", "r²SCAN+rVV10 relaxation (8 atoms, 216 k-points, 10 steps): 29 s on 16 vCPUs (Intel Xeon).", "r²SCAN+rVV10 single point with band energies, 2 runs (8 atoms, 48 k-points): 13 s (bands at 8 k-points) and 29 s (bands at 83 k-points) on 4 vCPUs (Intel Xeon).", "r²SCAN+rVV10+SOC single point with band energies, 2 runs (8 atoms, 48 k-points): 11 s (bands at 10 k-points) and 15 s (with a search for the band edges over many further k-points) on 16 vCPUs (Intel Xeon).", "Together these used 30 vCPU-minutes."]}}